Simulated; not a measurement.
{"formula": "BaAt2·2H2O", "space_group": "C2/c", "property": "refractive index and optical absorption", "method": {"name": "r²SCAN with spin–orbit coupling, by independent particles, with the shift that would give HSE06's gap without the coupling, and without excitons, local fields or phonons", "program": "dft", "known_error": "In our tests it missed 15 measured gaps of compounds of Tl, Pb or Bi by 0.4 eV on average, mostly too low, and eight refractive indices were 4% too high."}, "notes": ["Each transition is smeared by 0.1 eV, which limits how well an onset is placed.", "The remaining notes are on the crystal's structure and ground state.", "Nearly all the compounds of At from which the hull is built are copies of like elements' compounds, so a missing competing phase is likelier than usual.", "Spin–orbit coupling, left out unless a result names it, is strong in At. In our r²SCAN tests it raised four astatides' formation energies by 0.2 eV per At atom, lowered KAtF₄'s by as much, and narrowed the astatides' gaps by up to 0.9 eV.", "The gap in r²SCAN is typically 20 to 30% too narrow, by our tests.", "With spin–orbit coupling a gap in r²SCAN is usually too narrow, so it needn't be nearer the real one than the gap without."], "structure": {"cell": {"a": 11.407, "b": 7.793, "c": 8.778, "beta": 112.58}, "sites": [["Ba", "4e", 0, 0.0939, 0.25], ["O", "8f", 0.0058, 0.2111, 0.9435], ["H", "8f", 0.0792, 0.2828, 0.9559], ["H", "8f", 0.0668, 0.2839, 0.618], ["At", "8f", 0.2084, 0.4816, 0.3484]], "relaxed_in": "r²SCAN", "starting_structure": "a guess, made by putting other elements into another crystal's structure, with its cell estimated from like compounds, by learned potentials and a fit to DFT's volumes"}, "values": {"refractive_index_at_long_wavelengths": 2.04, "electronic_permittivity": 4.14, "refractive_index_at_589_nm": 2.14, "refractive_index_at_589_nm_by_polarisation": {"at 3° from c": 2.12, "nearly perpendicular to the bc plane": 2.15, "along b": 2.15}, "birefringence_at_long_wavelengths": 0.036, "birefringence_at_589_nm": 0.022, "abbe_number": 12, "onset_of_direct_absorption_at_1_per_μm_eV": 2.98, "onset_above_band_gap_eV": 0.15, "onset_of_direct_absorption_at_10_per_μm_eV": 4.03, "direct_absorption_at_589_nm_per_μm": 0, "efficiency_of_an_ideal_solar_cell_0.5_μm_thick_by_direct_absorption_percent": 4.8}, "ground_state": {"method": "r²SCAN", "program": "dft", "energy_above_hull_meV_per_atom": 0, "magnetic_order": "none"}, "notes_on_the_results": {"notes": ["Every transition is moved up by 0.27 eV, which without the coupling would make the least direct gap 3.58 eV, as in HSE06. The coupling narrows r²SCAN's least direct gap by 0.73 eV, to 2.58 eV, which the shift makes 2.85 eV. It narrows r²SCAN's band gap by 0.71 eV, and the same change turns the 3.53 eV in HSE06 into 2.83 eV.", "Some polarisation reaches 1 per μm at 2.94 eV, and at 3.39 eV all of them do, a spread of 0.45 eV. The first polarisation lies along c and the last perpendicular to the bc plane, 89° apart.", "Up to 10 eV, the mean ε₂, smoothed by 0.1 eV, has peaks of 6.5 at 5.6 eV and 4.3 at 8.2 eV.", "Sunlight (AM1.5G) offers 2.9 mA/cm² above the band gap of 2.83 eV, of which a film 500 nm thick on a mirror, with no reflection at its front, absorbs 2.1. With only the radiative loss of a perfect absorber with that gap, a film's efficiency would be 4.8%.", "Without the coupling, by the same functional and shift, absorption would reach 1 per μm at 3.70 eV, which is 0.17 eV above its band gap of 3.53 eV; the spread between polarisations would be 0.69 eV; the index at 589 nm would be 2.07; the Abbe number would be 18.1; a film's efficiency would be 0.6%."]}, "run_times": {"this_property": ["r²SCAN single point (18 atoms, 30 k-points): 21 s on 4 vCPUs (Intel Xeon).", "HSE06 single point with band energies (18 atoms, 18 k-points, bands at 2 k-points): 29 s on 16 vCPUs (Intel Xeon).", "r²SCAN+SOC single point with band energies (18 atoms, 30 k-points, with a search for the band edges over many further k-points): 5.6 min on 16 vCPUs (Intel Xeon).", "r²SCAN+SOC single point with independent-particle optics (18 atoms, 98 k-points, 784-point k-mesh for the optics, 160 empty bands): 41 min on 32 vCPUs (Intel Xeon).", "r²SCAN single point with independent-particle optics (18 atoms, 98 k-points, 784-point k-mesh for the optics, 80 empty bands): 5.4 min on 16 vCPUs (Intel Xeon).", "r²SCAN single point with independent-particle optics (18 atoms, 48 k-points, 80 empty bands, k·p interpolation between the k-points): 14 min on 4 vCPUs (Intel Xeon).", "Together these used 26 vCPU-hours."]}}